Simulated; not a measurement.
{"formula": "LaMgAu4Al2", "space_group": "R-3m", "property": "optical response and colour of a metal", "method": {"name": "r²SCAN", "program": "dft", "known_error": "In our tests on 21 metals, its reflectance near 633 nm missed the measured one by 4 percentage points in the median, but by 19 to 28 in copper, TiN and AuAl₂, and in an earlier test by 38 in VN."}, "notes": ["The spectrum is that of independent particles, without local fields or spin–orbit coupling. The free electrons' damping isn't calculated, but taken as 0.1 eV. The transitions between bands are smeared by 0.1 eV, and their lifetimes, which would smooth peaks and dips, are left out.", "A reflectance is a flat surface's at normal incidence, and the colour is that of its mirror reflection in daylight. They and ε are means over polarisations. The film is free-standing and has that mean ε, and the sunlight is AM1.5G. The sphere is far smaller than the wavelength, and a value for a range is a mean over photon energy. The dip is the lowest clear local minimum from 390 to 750 nm, and its place is only rough.", "r²SCAN puts the filled d bands of Au too high, so any transitions from them begin too low, in a true metal by some tenths of an eV. r²SCAN misplaces the f levels of La, so the transitions from or to them are unreliable.", "The lowest plasmon is taken as the first energy at which ε₁ rises through zero with an ε₂ under 2, or under 5 if that zero is sharp. The strongest peak of energy loss can lie far higher. Over 8 eV ε₁ often grazes zero, so the plasmon can be many eV wide, and another zero could have counted. Its energy hasn't been tested against measurement."], "structure": {"cell": {"a": 4.466, "c": 27.277}, "sites": [["La", "3a", 0, 0, 0], ["Mg", "3b", 0, 0, 0.5], ["Au", "6c", 0, 0, 0.1322], ["Au", "6c", 0, 0, 0.3999], ["Al", "6c", 0, 0, 0.2378]], "relaxed_in": "r²SCAN", "starting_structure": "a calculated one from the Alexandria database"}, "values": {"unscreened_plasma_energy_of_free_electrons_eV": 5.5, "least_unscreened_plasma_energy_over_polarisations_eV": 4.12, "polarisation_of_plasmon_and_onset": "across c", "lowest_plasmon_eV": 12.55, "interband_onset_eV": null, "reflectance_percent": {"450 nm": 54, "550 nm": 61, "633 nm": 66, "650 nm": 67}, "permittivity_at_633_nm": {"ε1": -9.5, "ε2": 15}, "dip_in_reflectance": {"wavelength_nm": 450, "reflectance_percent": 54}, "interband_ε2": {"0.5 eV": 80, "0.75 eV": 61, "1 eV": 46, "1.25 eV": 30, "1.5 eV": 18, "2 eV": 14, "3 eV": 12, "5 eV": 5.3}, "plasmonic_quality_−ε1/ε2_at_633_nm": 0.65, "colour_CIELAB": {"L*": 83, "a*": 0, "b*": 6, "C*": 6}, "sunlight_absorbed_by_an_opaque_piece_percent": 30, "daylight_through_a_10_nm_film_percent": 28, "width_of_hyperbolic_range_eV": 0.0, "absorption_of_a_small_sphere_in_water_um2_per_um3": {"400 to 700 nm": 19, "700 to 1350 nm": 3.4}, "mean_interband_ε2_from_800_to_2500_nm": 45}, "ground_state": {"method": "r²SCAN", "program": "dft", "energy_above_hull_meV_per_atom": 77, "magnetic_order": "none"}, "notes_on_the_results": {"notes": ["The free electrons' plasma energy is 5.50 eV (6.1 across c and 4.1 along c). The plasmon is given for light polarised across c, where the crystal conducts best. With the transitions between bands, the lowest plasmon lies at 12.55 eV, where that polarisation's ε₁ rises through zero and ε₂, with the free electrons' part, is 1.4.", "For light polarised across c, the ε₂ of the transitions between bands is already over 1 at 0.3 eV, the lowest energy that is looked at, so no onset is given. A clear window, in which it stays under 1 just above the plasmon, is looked for only where the plasmon lies under 5 eV.", "At 633 nm, depending on the polarisation, it reflects 67% across c and 63% along c, a contrast of 5 points by the unrounded values.", "The absorption of a small sphere of it in water has no strong, clear peak between 0.5 and 5 eV, but rises to 81 μm² per μm³ by 5 eV. The sphere's plasmon needs ε₁ near −3.5 and a small ε₂.", "From 7.77 eV to 8 eV, the highest that is looked at, ε₁ is negative for one polarisation and positive for another. But to count as hyperbolic it has to be larger in size than ε₂ in both, and no such range is 0.05 eV wide. Within that stretch it comes nearest at 7.92 eV, where ε is −0.70 + 3.1i across c and 0.13 + 3.1i along c."]}, "run_times": {"this_property": ["r²SCAN single point with independent-particle optics (8 atoms, 400 k-points, 111 bands, k·p interpolation between the k-points): 61 s on 4 vCPUs (Intel Xeon)."]}}